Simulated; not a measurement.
{"material": "amorphous SiO₂/largely crystalline HfO₂ with an oxide layer of 50% Al and 50% Bi", "family": "dipole layers between amorphous silica and largely crystalline hafnia", "design": {"dopant": "Bi", "codopant": "Al", "share": 50}, "added_cations_1e14_per_cm2": {"Al": 3.63, "Bi": 3.63}, "method": "Learned potentials made this structure. NEP89 quenched the two films, and PET-MAD relaxed them, and then, with every mass set to 25 u, melted the middle of the stack at 5000 K, held it at 3200 K for 4.5 ps, cooled it to 1400 K in 9 ps and then to 100 K, and relaxed it. r²SCAN at 500 eV (PAW, Γ point, dipole correction) then relaxed it for up to 12 steps, towards 0.12 eV/Å. Atoms tagged 0 stayed where the potentials put them, and those tagged 2 moved as one body. The undoped stacks' and crystalline oxides' values were calculated beforehand in the DFT code, with the same PAW files. A threshold shift is the vacuum step of a blank, which is the same stack with a layer of HfO₂, less this stack's.", "check_against_measurements": "This method missed its check: for six elements, differences between mean shifts were 0.32 V off, where 0.25 was allowed and predicting no change gives 0.44. That supports a large change's direction, and not its size. The other quantities are unchecked. Measured with Al alone, in other stacks: +40 mV for each 10¹⁴/cm² (Suarez-Segovia et al., IEEE Electron Device Letters), and +0.12 V for 0.56 nm of its oxide (Zheng et al., IEEE Transactions on Electron Devices, 2022). No measured shift was compared for Bi.", "limits": "There is no silicon channel, gate metal or fixed charge, and the layer was put at the interface by hand. The potentials have no explicit long-range electrostatics. PET-MAD's energies favour large dipoles more than r²SCAN's do, so it probably exaggerates differences between layers. The slab's free faces can set its gap. The melt's height is fixed by an assumed volume for each oxide, which the added thickness mostly repeats.", "note": "This is one small glass. Its step scatters from glass to glass by 0.6 to 1.2 V, depending on the layer, so only the mean of many is a prediction. A state's shares are as the DFT code divides it among the atoms, and another division would give other shares.", "zero_of_the_shifts": "The blank only adds HfO₂ to HfO₂, which should shift nothing, yet its vacuum step lies 0.26 ± 0.05 V from that of the stack with no layer, for an unknown cause. So the zero of these shifts is unsure by about that much, and those from the blank were mostly more negative than the measured ones.", "threshold_shift_of_all_cells_V": {"mean": -0.333, "standard_error": 0.073, "cells": 126, "mean_from_the_stack_with_no_layer": -0.07}, "r2SCAN": {"vacuum_step_hafnia_less_silica_eV": -1.886, "slab_gap_eV": 4.052, "highest_filled_state_shares": {"Si": 0.01, "O": 0.95, "Hf": 0.02, "Bi": 0.01, "Al": 0.02}, "lowest_empty_state_shares": {"Si": 0.0, "O": 0.38, "Hf": 0.61, "Bi": 0.0, "Al": 0.0}, "threshold_shift_V": 0.281, "largest_force_left_eV_per_angstrom": 0.204, "dopants": {"Al": {"effective_coordination_number": 4.06, "oxygen_bond_angstrom": 1.785, "share_of_its_oxygens_on_Si": 0.36, "share_of_its_oxygens_on_Hf": 0.5}, "Bi": {"effective_coordination_number": 3.96, "oxygen_bond_angstrom": 2.222, "share_of_its_oxygens_on_Si": 0.56, "share_of_its_oxygens_on_Hf": 0.62}}, "Si_O_Si_bridges": 39, "oxygens_on_one_Si": 18, "O_O_bonds": 0}, "structure_from_the_learned_potentials": {"cell_angstrom": [10.5, 10.5, 29.0], "elements": "Si Si O O Si O O Si O Si Si Si O O O O Si Si O O O O Si O O O O O Si O Si O O O O O Si O Si O Si O O O O O O O O O Si O Si Si Si Si O Si O O O O O Si Si O O O O O O Si O Hf O Hf O O O O O O O O O Hf O Hf Hf O O O O O O Hf Hf O Hf Hf O O O O O O Hf Hf O Hf Hf Hf O O Hf O Hf O O Hf O Hf O O Hf Hf O Hf O O O O O O Hf O O O O Hf O Hf O O Bi O O O O Al O O O Al O O O Bi O Al Al Bi O Bi", "tags": "01100001000110100010110101011010010101101011100000010111000111101101010122212111112121121221121211112112222111212221222222221211222111221122111111111111111111111111", "positions_angstrom": [[4.136, 7.156, 6.265], [7.803, 0.629, 11.637], [6.612, 3.353, 12.903], [8.192, 3.64, 8.583], [0.783, 10.255, 5.917], [3.46, 0.611, 8.949], [5.888, 6.121, 8.483], [3.991, 6.362, 11.504], [10.328, 5.417, 7.862], [1.398, 2.364, 6.41], [1.23, 7.497, 5.836], [3.723, 7.215, 15.938], [7.996, 7.115, 11.57], [1.045, 3.868, 5.986], [2.635, 2.697, 10.052], [9.166, 0.664, 8.782], [3.33, 0.616, 7.341], [4.938, 7.411, 8.88], [5.279, 6.022, 12.424], [4.761, 0.127, 6.802], [4.39, 2.292, 13.41], [5.692, 3.042, 15.731], [5.347, 4.935, 7.461], [3.178, 0.462, 11.618], [4.253, 4.158, 8.37], [4.342, 0.684, 15.403], [7.31, 9.97, 7.018], [1.071, 6.359, 9.992], [9.036, 8.107, 10.845], [4.71, 5.647, 6.146], [8.513, 3.173, 10.078], [0.608, 2.029, 7.791], [0.932, 1.259, 5.281], [1.051, 0.61, 10.031], [3.703, 7.352, 7.824], [3.527, 5.022, 10.738], [5.804, 9.42, 7.086], [5.096, 2.927, 10.795], [8.87, 5.688, 16.588], [8.168, 1.87, 6.636], [0.009, 1.503, 9.188], [9.794, 10.191, 6.513], [8.407, 9.655, 11.1], [7.721, 1.827, 10.543], [2.584, 6.997, 12.092], [0.265, 6.257, 5.392], [1.03, 7.616, 7.465], [5.348, 8.243, 6.018], [2.071, 10.156, 6.935], [5.714, 8.797, 8.59], [7.937, 3.423, 7.01], [10.078, 2.75, 10.128], [8.584, 0.428, 7.26], [2.634, 1.053, 10.275], [3.9, 3.688, 9.931], [1.036, 6.65, 11.622], [6.418, 3.913, 6.833], [10.377, 4.962, 6.299], [2.784, 7.264, 5.408], [4.49, 7.451, 10.406], [10.492, 7.984, 11.684], [8.118, 4.451, 10.922], [6.994, 10.331, 16.502], [0.256, 6.779, 8.63], [5.535, 2.303, 12.239], [5.335, 7.366, 16.186], [2.973, 2.084, 6.712], [9.485, 7.683, 9.303], [0.846, 8.879, 5.066], [0.456, 5.554, 12.634], [8.918, 4.305, 6.055], [4.433, 2.249, 15.062], [3.579, 0.365, 23.87], [10.199, 7.363, 22.407], [6.065, 2.114, 22.107], [8.501, 5.534, 19.828], [6.063, 5.613, 22.114], [4.482, 7.325, 20.016], [4.724, 9.398, 18.223], [8.48, 4.781, 13.784], [2.302, 3.583, 19.702], [9.659, 9.571, 17.95], [0.814, 9.111, 22.114], [1.158, 1.05, 16.635], [0.812, 5.614, 22.12], [5.644, 7.486, 18.132], [9.989, 4.056, 20.26], [2.286, 2.114, 23.499], [6.242, 0.385, 18.266], [8.828, 3.862, 23.875], [8.789, 2.119, 21.911], [9.538, 5.417, 18.092], [10.1, 5.742, 15.564], [3.542, 2.12, 21.915], [10.045, 0.319, 20.244], [10.199, 3.863, 22.404], [3.754, 2.176, 19.84], [3.302, 7.111, 17.603], [7.229, 5.425, 12.308], [8.713, 2.148, 19.681], [6.064, 9.112, 22.111], [7.186, 8.687, 18.635], [7.556, 2.088, 17.932], [3.54, 9.111, 21.918], [3.577, 3.863, 23.873], [8.786, 5.612, 21.918], [2.285, 5.612, 23.503], [3.44, 9.32, 19.73], [1.689, 0.737, 14.071], [8.744, 9.24, 19.815], [2.285, 9.112, 23.502], [0.766, 0.402, 18.373], [8.828, 0.366, 23.865], [8.826, 7.363, 23.877], [7.534, 9.112, 23.499], [9.448, 7.366, 20.184], [10.202, 0.364, 22.398], [6.387, 3.862, 23.924], [3.536, 5.612, 21.917], [7.536, 2.114, 23.495], [3.576, 7.362, 23.872], [4.952, 0.364, 22.4], [6.389, 0.365, 23.925], [1.136, 3.862, 23.931], [3.46, 5.403, 19.658], [7.534, 5.612, 23.502], [7.726, 4.49, 16.477], [6.304, 3.771, 17.986], [1.139, 0.364, 23.925], [1.136, 7.365, 23.934], [6.386, 7.364, 23.927], [9.544, 9.509, 14.858], [7.521, 0.432, 19.855], [2.444, 0.706, 19.431], [4.948, 3.863, 22.399], [8.788, 9.109, 21.916], [4.788, 3.927, 20.322], [5.041, 2.062, 18.283], [0.814, 2.115, 22.111], [4.949, 7.361, 22.401], [1.543, 4.604, 17.412], [8.471, 9.093, 16.402], [6.732, 5.85, 18.734], [1.604, 6.116, 19.599], [1.122, 7.074, 17.833], [0.212, 3.189, 14.607], [1.649, 8.96, 18.884], [6.242, 0.788, 12.201], [2.976, 8.436, 15.222], [1.39, 2.067, 15.252], [3.271, 5.77, 15.382], [8.802, 1.039, 12.864], [10.422, 2.313, 18.581], [10.295, 4.819, 14.076], [4.776, 0.358, 20.33], [7.459, 3.744, 19.772], [8.156, 7.145, 16.569], [7.788, 2.94, 14.766], [4.348, 4.665, 17.836], [3.056, 4.512, 16.555], [0.739, 3.932, 18.872], [3.532, 10.042, 13.797], [3.015, 2.967, 15.59], [10.483, 10.207, 13.152]]}, "structure_after_r2SCAN": {"cell_angstrom": [10.5, 10.5, 29.0], "elements": "Si Si O O Si O O Si O Si Si Si O O O O Si Si O O O O Si O O O O O Si O Si O O O O O Si O Si O Si O O O O O O O O O Si O Si Si Si Si O Si O O O O O Si Si O O O O O O Si O Hf O Hf O O O O O O O O O Hf O Hf Hf O O O O O O Hf Hf O Hf Hf O O O O O O Hf Hf O Hf Hf Hf O O Hf O Hf O O Hf O Hf O O Hf Hf O Hf O O O O O O Hf O O O O Hf O Hf O O Bi O O O O Al O O O Al O O O Bi O Al Al Bi O Bi", "tags": "01100001000110100010110101011010010101101011100000010111000111101101010122212111112121121221121211112112222111212221222222221211222111221122111111111111111111111111", "positions_angstrom": [[4.136, 7.156, 6.265], [7.884, 0.723, 11.612], [6.739, 3.514, 12.842], [8.192, 3.64, 8.583], [0.783, 10.255, 5.917], [3.46, 0.611, 8.949], [5.888, 6.121, 8.483], [3.975, 6.412, 11.501], [10.328, 5.417, 7.862], [1.398, 2.364, 6.41], [1.23, 7.497, 5.836], [3.436, 7.913, 15.474], [7.985, 7.267, 11.497], [1.045, 3.868, 5.986], [2.692, 2.701, 10.115], [9.166, 0.664, 8.782], [3.33, 0.616, 7.341], [4.938, 7.411, 8.88], [5.244, 6.077, 12.434], [4.761, 0.127, 6.802], [4.463, 2.542, 13.321], [5.58, 3.899, 15.449], [5.347, 4.935, 7.461], [3.149, 0.396, 11.592], [4.253, 4.158, 8.37], [4.432, 1.481, 15.661], [7.31, 9.97, 7.018], [1.136, 6.442, 9.943], [9.051, 8.226, 10.777], [4.71, 5.647, 6.146], [8.567, 3.263, 10.079], [0.608, 2.029, 7.791], [0.932, 1.259, 5.281], [1.05, 0.64, 10.04], [3.703, 7.352, 7.824], [3.526, 5.058, 10.738], [5.804, 9.42, 7.086], [5.179, 3.012, 10.744], [8.75, 6.392, 16.222], [8.168, 1.87, 6.636], [-0.003, 1.518, 9.182], [9.794, 10.191, 6.513], [8.409, 9.758, 11.015], [7.742, 1.938, 10.544], [2.594, 7.115, 12.035], [0.265, 6.257, 5.392], [1.03, 7.616, 7.465], [5.348, 8.243, 6.018], [2.071, 10.156, 6.935], [5.714, 8.797, 8.59], [7.937, 3.423, 7.01], [10.116, 2.783, 10.116], [8.584, 0.428, 7.26], [2.63, 1.066, 10.254], [3.926, 3.73, 9.936], [1.062, 6.823, 11.535], [6.418, 3.913, 6.833], [10.377, 4.962, 6.299], [2.784, 7.264, 5.408], [4.514, 7.473, 10.401], [10.52, 8.151, 11.596], [8.235, 4.575, 10.89], [7.038, 11.251, 15.818], [0.256, 6.779, 8.63], [5.698, 2.479, 12.189], [5.03, 8.218, 15.732], [2.973, 2.084, 6.712], [9.495, 7.707, 9.266], [0.846, 8.879, 5.066], [0.44, 5.706, 12.47], [8.918, 4.305, 6.055], [4.396, 2.922, 14.947], [3.164, 1.229, 23.456], [9.784, 8.226, 21.992], [5.65, 2.977, 21.692], [8.192, 6.374, 19.419], [5.648, 6.476, 21.7], [4.133, 8.179, 19.583], [4.44, 10.243, 17.84], [8.391, 5.18, 13.711], [1.918, 4.428, 19.308], [9.374, 10.378, 17.628], [0.399, 9.975, 21.7], [1.168, 1.729, 16.415], [0.397, 6.477, 21.706], [5.275, 8.318, 17.709], [9.623, 4.856, 19.867], [1.871, 2.977, 23.084], [5.879, 1.227, 17.41], [8.413, 4.725, 23.461], [8.374, 2.982, 21.497], [9.399, 6.177, 17.759], [10.025, 6.346, 15.259], [3.126, 2.984, 21.5], [9.584, 1.186, 19.846], [9.784, 4.726, 21.989], [3.412, 3.014, 19.437], [3.005, 7.929, 17.121], [7.211, 5.578, 12.188], [8.324, 2.949, 19.215], [5.649, 9.976, 21.697], [6.891, 9.545, 17.914], [7.27, 2.931, 17.377], [3.125, 9.974, 21.504], [3.162, 4.726, 23.459], [8.371, 6.476, 21.504], [1.87, 6.475, 23.089], [3.139, 10.193, 19.357], [1.818, 1.312, 13.845], [8.272, 10.127, 19.367], [1.87, 9.975, 23.088], [0.451, 1.22, 18.075], [8.413, 1.229, 23.451], [8.411, 8.226, 23.462], [7.119, 9.975, 23.085], [8.988, 8.235, 19.748], [9.787, 1.227, 21.984], [5.972, 4.725, 23.51], [3.121, 6.476, 21.502], [7.121, 2.977, 23.081], [3.161, 8.226, 23.457], [4.537, 1.227, 21.986], [5.974, 1.228, 23.51], [0.721, 4.725, 23.516], [3.042, 6.218, 19.233], [7.119, 6.475, 23.087], [7.592, 5.23, 16.221], [5.994, 4.652, 17.594], [0.724, 1.227, 23.51], [0.721, 8.228, 23.52], [5.971, 8.227, 23.513], [9.786, 9.914, 14.81], [7.066, 1.269, 19.222], [2.033, 1.541, 19.233], [4.533, 4.726, 21.985], [8.373, 9.972, 21.502], [4.396, 4.785, 19.921], [4.778, 2.945, 17.936], [0.399, 2.978, 21.697], [4.534, 8.224, 21.986], [1.376, 5.404, 17.069], [8.322, 9.786, 16.037], [6.466, 6.755, 18.32], [1.245, 7.046, 19.196], [0.838, 7.989, 17.404], [0.049, 3.632, 14.508], [1.383, 9.81, 18.457], [6.323, 0.928, 12.228], [2.629, 9.059, 14.674], [1.372, 2.621, 14.97], [3.081, 6.445, 14.949], [8.967, 1.103, 12.757], [10.046, 3.144, 18.107], [10.176, 5.23, 13.92], [4.371, 1.227, 19.961], [7.115, 4.568, 19.326], [8.051, 7.835, 16.111], [7.79, 3.377, 14.914], [4.086, 5.541, 17.437], [2.829, 5.246, 16.158], [0.346, 4.797, 18.426], [3.706, 10.679, 13.682], [2.925, 3.651, 15.25], [10.733, 10.428, 13.058]]}, "run_times": ["melt and quench of 2 cells with the learned potential PET-MAD, 64 runs (164 atoms): 3,528 to 5,524 s each on 4 vCPUs (AMD EPYC).", "r²SCAN relaxation, 128 runs (164 atoms): 132 to 892 s each on 16 vCPUs (AMD EPYC, Intel Xeon).", "HSE06 single point, 4 runs (164 atoms): 434 to 742 s each on 16 vCPUs (AMD EPYC, Intel Xeon)."]}